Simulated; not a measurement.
{"series": "desorption of a radical, as the crystal changes (reaction: Cl* → Cl(g); face: (001)-β2(2×4); cover of the other sites: none; site: a threefold atom at the trench's edge and the dimer atom that it bears; other atom's group: nothing)", "what_changes": "the crystal", "about": "These values are gathered from the members' own records, and the series may have further members that aren't given here. A pair of members is compared in the methods that have both. The methods disagree on it if two put it in opposite orders, each by more than any stated margin, and it's otherwise too close to tell if one is within that margin. Signs are counted likewise. A percentage is null where the mean size is within the margin. Agreement between methods doesn't show that they're right.", "quantities": [{"quantity": "the desorption energy, in eV", "methods_and_checks": ["Plane-wave PAW DFT on slabs in the DFT code, with no zero-point terms. A learned potential proposed the structures, r²SCAN+rVV10 converged them, and any other method is a single point on those. Too few measurements were found to check this sort of step. Against the measured barrier to methyl's desorption from GaAs(001), whose face and coverage needn't be ours, r²SCAN+rVV10 was 0.37 eV too low (19% of its size). On the same structures the error was 0.26 eV (13%) in HSE06-D3(BJ), 0.36 eV (18%) in rev-vdW-DF2, 0.74 eV (38%) in RPBE. RPBE has no dispersion term, so can put a state that dispersion binds, as it does a large adsorbed molecule, far too high. The methods' agreement is therefore also counted without it."], "members": [{"member": "GaAs, at a surface Ga atom at the trench's edge", "note": "Its own record lists a doubt. The program warned of one of its states in HSE06-D3(BJ).", "r²SCAN+rVV10": 2.89, "HSE06-D3(BJ)": 2.69, "rev-vdW-DF2": 2.84, "RPBE": 2.45}, {"member": "InAs, at a surface In atom at the trench's edge", "r²SCAN+rVV10": 2.81, "HSE06-D3(BJ)": 2.76, "rev-vdW-DF2": 2.67, "RPBE": 2.35}], "agreement": {"margin": 0.03, "all methods but RPBE": {"on_each_member's_sign": {"agree": 2, "disagree": 0}, "on_each_pair's_order": {"agree": 0, "disagree": 1}}, "all methods": {"on_each_member's_sign": {"agree": 2, "disagree": 0}, "on_each_pair's_order": {"agree": 0, "disagree": 1}}, "HSE06-D3(BJ) against r²SCAN+rVV10": {"on_each_member's_sign": {"agree": 2, "disagree": 0}, "on_each_pair's_order": {"agree": 0, "disagree": 1}, "mean_difference": -0.125, "mean_absolute_difference_as_percent_of_the_mean_size": 4.4, "mean_absolute_difference_in_changes_between_members_as_percent_of_their_mean_size": 187.5}, "rev-vdW-DF2 against r²SCAN+rVV10": {"on_each_member's_sign": {"agree": 2, "disagree": 0}, "on_each_pair's_order": {"agree": 1, "disagree": 0}, "mean_difference": -0.095, "mean_absolute_difference_as_percent_of_the_mean_size": 3.3, "mean_absolute_difference_in_changes_between_members_as_percent_of_their_mean_size": 112.5}, "RPBE against r²SCAN+rVV10": {"on_each_member's_sign": {"agree": 2, "disagree": 0}, "on_each_pair's_order": {"agree": 1, "disagree": 0}, "mean_difference": -0.45, "mean_absolute_difference_as_percent_of_the_mean_size": 15.8, "mean_absolute_difference_in_changes_between_members_as_percent_of_their_mean_size": 25.0}}}]}